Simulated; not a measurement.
{"material": "amorphous Sn₀.₉La₀.₁O₁.₉₅ on SiGe", "family": "amorphous insulators on silicon, germanium and other cubic channels", "design": {"channel": "SiGe", "host": "Sn", "guest": "La", "share": 0.1, "nitrogen": 0}, "what": "one cell of amorphous Sn₀.₉La₀.₁O₁.₉₅", "formula": "La4Sn33O72", "method": "Quenched from the melt with the learned potential PET-MAD, which also gave the vibrations, and relaxed with its cell in r²SCAN (our DFT code). The gap with vibrations is from one snapshot, so its difference from the gap at rest is noisy. A gap is at Γ. It passes over one filled level for every 20 anions, and up to as many empty ones that are spread over fewer than ten atoms. The optical permittivity is from r²SCAN in VASP.", "check_against_measurements": {"summary": "This method failed its check, against internal photoemission from one group on 12 channels and photoemission from seven groups on silicon. Between channels, a change in the insulator's conduction edge over the channel's valence edge was 0.68 eV off (root mean square), where 0.5 was allowed and predicting no change gives 0.70. A change of insulator was 0.69 eV off for electrons, against 0.64, and 0.87 for holes, against 0.92. Without silica, both were about twice as far off as predicting no change. Against internal photoemission, the conduction edges of insulators other than silica lay 0.5 eV too low on silicon, on average, and 0.5 eV too high on germanium. Barriers for holes were 0.7 eV too high on average, and Al₂O₃'s and HfO₂'s on silicon 0.9 to 2.3 eV too high. Nine of the alloy channels weren't compared, SiGe among them. The channel's gap, which the barrier for electrons subtracts, is unchecked, as are the density, the permittivity and the bonds.", "properties": {}}, "caveats": ["By our own rule, a cell is partly crystallised if its cations' strongest Bragg peak is over half a perfect crystal's. Glassy ones have 0.15 to 0.4 of it, and some lie between.", "The hybrid's gaps of these glasses can miss those of real films by about 2 eV either way. Silica's is 9.9 eV against a measured 8.9 (Afanas'ev and Stesmans, 2000)."], "quench_ps": 14.1, "partly_crystallised": false, "density_g_cm3": 5.989, "optical_permittivity_zz": 3.931, "gap_ev": {"r2scan": 1.741, "hse06": 2.758, "dielectric_dependent_pbe0": 3.533, "dielectric_dependent_pbe0_with_vibrations": 3.39}, "cations": {"La": {"anions_around": 7.5, "median_bond_angstrom": 2.563}, "Sn": {"anions_around": 5.606, "median_bond_angstrom": 2.054}}, "largest_force_left_ev_angstrom": 0.033, "structure_from_learned_potential": {"lattice_angstrom": [[11.576, 0.0, 0.0], [0.0, 11.576, 0.0], [0.0, 0.0, 11.576]], "sites_fractional": [["Sn", 0.2082, 0.1805, 0.4693], ["O", 0.5657, 0.3646, 0.7994], ["Sn", 0.3709, 0.1657, 0.2153], ["O", 0.5056, 0.7562, 0.2457], ["O", 0.6662, 0.7054, 0.4566], ["O", 0.9797, 0.9665, 0.2709], ["O", 0.9159, 0.0284, 0.7383], ["O", 0.3031, 0.7391, 0.7226], ["O", 0.0001, 0.4535, 0.7665], ["Sn", 0.744, 0.2566, 0.5035], ["O", 0.3737, 0.5195, 0.1657], ["O", 0.0083, 0.5173, 0.4917], ["O", 0.2207, 0.3934, 0.7026], ["O", 0.5144, 0.8005, 0.5944], ["Sn", 0.6209, 0.6814, 0.6695], ["Sn", 0.4021, 0.4034, 0.7294], ["O", 0.7756, 0.3012, 0.6656], ["O", 0.9749, 0.2291, 0.2786], ["Sn", 0.5228, 0.5977, 0.8936], ["Sn", 0.4933, 0.7633, 0.4215], ["O", 0.5293, 0.1572, 0.2918], ["O", 0.2257, 0.1219, 0.3044], ["O", 0.0936, 0.7767, 0.4364], ["O", 0.5969, 0.5037, 0.0299], ["O", 0.1477, 0.8866, 0.6598], ["O", 0.9677, 0.4948, 0.2669], ["O", 0.3702, 0.3009, 0.3307], ["Sn", 0.6258, 0.9963, 0.9473], ["O", 0.3256, 0.8041, 0.4367], ["Sn", 0.6653, 0.5199, 0.4255], ["O", 0.7533, 0.8784, 0.8896], ["O", 0.1412, 0.1569, 0.6446], ["O", 0.6897, 0.532, 0.6013], ["O", 0.6904, 0.5958, 0.8177], ["Sn", 0.0564, 0.4824, 0.9288], ["Sn", 0.7263, 0.4326, 0.7548], ["Sn", 0.8741, 0.7715, 0.9563], ["O", 0.609, 0.3527, 0.434], ["O", 0.4599, 0.9376, 0.9499], ["O", 0.2359, 0.8817, 0.8925], ["O", 0.0081, 0.8408, 0.8598], ["Sn", 0.0307, 0.6362, 0.3539], ["O", 0.0799, 0.6712, 0.6763], ["Sn", 0.5287, 0.5937, 0.1728], ["O", 0.4904, 0.7016, 0.0343], ["O", 0.6992, 0.9587, 0.5614], ["O", 0.494, 0.5838, 0.4028], ["O", 0.9177, 0.2168, 0.498], ["O", 0.1559, 0.638, 0.9387], ["Sn", 0.1934, 0.6445, 0.1269], ["La", 0.0709, 0.2238, 0.0957], ["O", 0.7972, 0.7249, 0.1072], ["Sn", 0.104, 0.5031, 0.636], ["Sn", 0.6312, 0.0196, 0.2889], ["Sn", 0.1953, 0.234, 0.7915], ["O", 0.3641, 0.2474, 0.8035], ["O", 0.9337, 0.9073, 0.0513], ["Sn", 0.9751, 0.3675, 0.3908], ["Sn", 0.0901, 0.9646, 0.9617], ["O", 0.7538, 0.8984, 0.3102], ["Sn", 0.7907, 0.8273, 0.4744], ["O", 0.6707, 0.5362, 0.2516], ["O", 0.4823, 0.5641, 0.7207], ["Sn", 0.3221, 0.3971, 0.0375], ["Sn", 0.5296, 0.9978, 0.5841], ["O", 0.2395, 0.5795, 0.5488], ["O", 0.7577, 0.3808, 0.9217], ["O", 0.1673, 0.4803, 0.0856], ["Sn", 0.6041, 0.3103, 0.9614], ["Sn", 0.443, 0.8574, 0.1102], ["O", 0.3816, 0.487, 0.9013], ["O", 0.1739, 0.3441, 0.9259], ["La", 0.1881, 0.9189, 0.2848], ["O", 0.4681, 0.2935, 0.0624], ["O", 0.0921, 0.0512, 0.4582], ["O", 0.623, 0.0115, 0.7702], ["Sn", 0.2125, 0.7517, 0.5586], ["Sn", 0.3973, 0.8654, 0.7991], ["O", 0.3968, 0.9909, 0.6888], ["La", 0.8201, 0.5049, 0.0995], ["Sn", 0.1492, 0.7534, 0.8081], ["Sn", 0.773, 0.9406, 0.7205], ["O", 0.5383, 0.7606, 0.8159], ["O", 0.6689, 0.1534, 0.9861], ["O", 0.3658, 0.1237, 0.5052], ["O", 0.7798, 0.7747, 0.6551], ["Sn", 0.8907, 0.832, 0.2103], ["O", 0.6072, 0.9508, 0.1225], ["O", 0.4062, 0.3725, 0.5597], ["Sn", 0.4753, 0.2489, 0.4587], ["O", 0.5929, 0.1599, 0.5513], ["O", 0.3784, 0.9919, 0.1942], ["O", 0.0992, 0.123, 0.8918], ["O", 0.1927, 0.6046, 0.2968], ["La", 0.3155, 0.4818, 0.3914], ["O", 0.1422, 0.0242, 0.1073], ["O", 0.1433, 0.3383, 0.4481], ["O", 0.9207, 0.6069, 0.9494], ["O", 0.9096, 0.9517, 0.5072], ["Sn", 0.9269, 0.0868, 0.3785], ["O", 0.8789, 0.7255, 0.3579], ["O", 0.5301, 0.9407, 0.4104], ["Sn", 0.0381, 0.0101, 0.6208], ["O", 0.2801, 0.7906, 0.1331], ["O", 0.2631, 0.2561, 0.1175], ["O", 0.0436, 0.7318, 0.1906], ["O", 0.8079, 0.4059, 0.4224], ["O", 0.7536, 0.1275, 0.3647], ["O", 0.9613, 0.3827, 0.0322]]}, "structure_after_r2scan": {"lattice_angstrom": [[11.946, -0.04, 0.004], [-0.04, 11.315, 0.025], [0.004, 0.025, 11.538]], "sites_fractional": [["Sn", 0.2081, 0.1824, 0.4712], ["O", 0.5573, 0.3548, 0.8045], ["Sn", 0.3768, 0.172, 0.2106], ["O", 0.5019, 0.7567, 0.2459], ["O", 0.6679, 0.7046, 0.4455], ["O", 0.9803, 0.9725, 0.2675], ["O", 0.9173, 0.027, 0.7356], ["O", 0.303, 0.7416, 0.7219], ["O", 0.0138, 0.4453, 0.7656], ["Sn", 0.7419, 0.2551, 0.5012], ["O", 0.3695, 0.5197, 0.1656], ["O", 0.0092, 0.5198, 0.4946], ["O", 0.2263, 0.3913, 0.6968], ["O", 0.5229, 0.7964, 0.5927], ["Sn", 0.6188, 0.6779, 0.6769], ["Sn", 0.4005, 0.3987, 0.73], ["O", 0.7662, 0.2943, 0.6667], ["O", 0.9729, 0.2332, 0.28], ["Sn", 0.5176, 0.595, 0.8976], ["Sn", 0.496, 0.7622, 0.4206], ["O", 0.5305, 0.155, 0.2903], ["O", 0.2378, 0.1228, 0.3091], ["O", 0.1021, 0.7813, 0.434], ["O", 0.5836, 0.4913, 0.0333], ["O", 0.1499, 0.8915, 0.6569], ["O", 0.9646, 0.4981, 0.2684], ["O", 0.3823, 0.3077, 0.3267], ["Sn", 0.6251, 0.9888, 0.947], ["O", 0.333, 0.8015, 0.4379], ["Sn", 0.6665, 0.5194, 0.4225], ["O", 0.7575, 0.8767, 0.8911], ["O", 0.1382, 0.158, 0.6448], ["O", 0.6794, 0.5285, 0.6025], ["O", 0.6817, 0.5907, 0.8239], ["Sn", 0.057, 0.4846, 0.9281], ["Sn", 0.7115, 0.4235, 0.7579], ["Sn", 0.8807, 0.7734, 0.9551], ["O", 0.612, 0.3496, 0.4293], ["O", 0.46, 0.9403, 0.95], ["O", 0.2363, 0.888, 0.8911], ["O", 0.0127, 0.8418, 0.8579], ["Sn", 0.0333, 0.6395, 0.3544], ["O", 0.085, 0.6715, 0.6749], ["Sn", 0.5239, 0.5874, 0.1798], ["O", 0.4927, 0.6985, 0.0382], ["O", 0.708, 0.9622, 0.5607], ["O", 0.4974, 0.5793, 0.3915], ["O", 0.9134, 0.2188, 0.5006], ["O", 0.1527, 0.6435, 0.9383], ["Sn", 0.1891, 0.6485, 0.1267], ["La", 0.071, 0.2273, 0.1002], ["O", 0.8073, 0.7233, 0.107], ["Sn", 0.109, 0.501, 0.634], ["Sn", 0.6341, 0.02, 0.2872], ["Sn", 0.193, 0.2354, 0.7911], ["O", 0.3569, 0.2421, 0.8057], ["O", 0.9376, 0.9116, 0.0492], ["Sn", 0.9718, 0.3707, 0.3951], ["Sn", 0.0915, 0.9659, 0.9612], ["O", 0.7584, 0.9012, 0.307], ["Sn", 0.7899, 0.8256, 0.4726], ["O", 0.6695, 0.5329, 0.2463], ["O", 0.4803, 0.5624, 0.7247], ["Sn", 0.3149, 0.3981, 0.0385], ["Sn", 0.543, 0.9921, 0.59], ["O", 0.2388, 0.58, 0.5468], ["O", 0.7454, 0.3749, 0.9258], ["O", 0.1631, 0.4822, 0.0857], ["Sn", 0.5927, 0.3085, 0.9707], ["Sn", 0.4421, 0.8574, 0.1109], ["O", 0.3775, 0.4863, 0.9026], ["O", 0.1742, 0.3457, 0.9268], ["La", 0.1894, 0.9242, 0.2816], ["O", 0.4547, 0.2821, 0.0649], ["O", 0.0886, 0.0563, 0.4552], ["O", 0.6297, 0.0088, 0.7695], ["Sn", 0.2172, 0.7555, 0.5564], ["Sn", 0.3949, 0.8675, 0.8018], ["O", 0.4079, 0.9897, 0.6854], ["La", 0.8194, 0.5001, 0.0967], ["Sn", 0.1518, 0.7584, 0.8042], ["Sn", 0.7773, 0.9396, 0.721], ["O", 0.5345, 0.7628, 0.8188], ["O", 0.6575, 0.1498, 0.9936], ["O", 0.3602, 0.1356, 0.5142], ["O", 0.775, 0.7702, 0.6554], ["Sn", 0.8945, 0.8343, 0.2102], ["O", 0.6054, 0.9443, 0.1223], ["O", 0.4166, 0.3799, 0.5596], ["Sn", 0.4763, 0.2497, 0.4593], ["O", 0.5916, 0.1585, 0.5502], ["O", 0.3762, 0.9955, 0.1882], ["O", 0.0956, 0.1251, 0.8899], ["O", 0.1885, 0.6023, 0.2956], ["La", 0.3151, 0.4843, 0.3898], ["O", 0.1431, 0.0267, 0.1063], ["O", 0.1403, 0.341, 0.446], ["O", 0.921, 0.6048, 0.9434], ["O", 0.9118, 0.9481, 0.5054], ["Sn", 0.9249, 0.088, 0.3791], ["O", 0.8858, 0.7287, 0.3607], ["O", 0.5391, 0.9398, 0.4124], ["Sn", 0.0365, 0.0108, 0.6179], ["O", 0.282, 0.7914, 0.1307], ["O", 0.2562, 0.2628, 0.1291], ["O", 0.0468, 0.7375, 0.1896], ["O", 0.8078, 0.4106, 0.4266], ["O", 0.7554, 0.1303, 0.3624], ["O", 0.9599, 0.382, 0.0275]]}, "run_times": ["r²SCAN and HSE06 on the channel's crystal in our DFT code (8 atoms): 40 s on 16 vCPUs (AMD EPYC).", "melt, quench and vibrations of the glass with PET-MAD, 6 runs (109 atoms): 833 to 1,962 s each on 4 vCPUs (AMD EPYC, Intel Xeon).", "r²SCAN relaxation of the glass in our DFT code, 6 runs (109 atoms): 320 to 971 s each on 16 vCPUs (Intel Xeon).", "levels of the glass in our DFT code, once with HSE06 and twice with dielectric-dependent PBE0, 6 runs (109 atoms): 353 to 1,019 s each on 16 vCPUs (AMD EPYC, Intel Xeon).", "melt and quench of the insulator on the channel with PET-MAD, 10 runs (228 atoms): 591 to 2,009 s each on 16 vCPUs (AMD EPYC, Intel Xeon).", "r²SCAN relaxation of the stack in our DFT code, 10 runs (228 atoms): 285 to 948 s each on 16 vCPUs (AMD EPYC, Intel Xeon)."]}